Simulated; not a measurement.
{"formula": "RbLiFe2Br8", "space_group": "C2/m", "property": "magnetic ground state among collinear orders", "method": {"name": "r²SCAN+U+rVV10 (U = 2.5 eV on Fe)", "program": "dft", "known_error": "On oxides and halides with a U in our tests, it told rightly whether a magnet has a net moment or is an antiferromagnet in 158 of 184, missed measured ordered moments by 0.3 μB on average, and gave an order to 10 of 11 that really have none. Its competing phases and elements may have used any of our builds. Put on one zero, their energies agreed within 0.13 meV per atom in nine of ten, but about one magnetic run in fifty ended in another state."}, "notes": ["The moments are spins alone, and a site's is that within a sphere whose radius is about 0.4 of its atom's shortest bond.", "A label such as Br1 counts that element's sites, in the structure's order.", "In our tests on five chlorides and bromides, the gap in r²SCAN with a U was up to 1.5 eV too narrow."], "caution": "Some of these results are doubtful; see the notes after them.", "structure": {"cell": {"a": 10.771, "b": 7.572, "c": 9.639, "beta": 99.9}, "sites": [["Rb", "2a", 0, 0, 0], ["Li", "2c", 0, 0, 0.5], ["Fe", "4i", 0.3974, 0, 0.7121], ["Br", "4i", 0.2481, 0, 0.5054], ["Br", "4i", 0.3174, 0, 0.924], ["Br", "8j", 0.0306, 0.2506, 0.7108]], "relaxed_in": "r²SCAN+U+rVV10 (U = 2.5 eV on Fe)", "starting_structure": "a calculated one from the Alexandria database"}, "values": {"magnetic_order": "antiferromagnetic", "kind_of_order_is_decided_in_this_method": true, "net_moment_μB_per_formula_unit": 0.0, "site_moments_μB": {"Fe": [3.89, -3.89], "Br1": [0.14, -0.14], "Br2": [0.13, -0.13], "Br3": [0.12, -0.12]}, "list_of_orders": [{"order": "the ground state's order (spins opposed in all of the Fe–Fe pairs at 4.97 Å, none at 5.61 Å and half at 6.06 Å)", "energy_meV_per_magnetic_atom": -6.6}, {"order": "spins opposed in all of the Fe–Fe pairs at 4.97 Å, all at 5.61 Å and half at 6.06 Å", "energy_meV_per_magnetic_atom": -5.9}, {"order": "spins opposed in none of the Fe–Fe pairs at 4.97 Å, none at 5.61 Å and half at 6.06 Å", "energy_meV_per_magnetic_atom": -5.2}, {"order": "spins opposed in none of the Fe–Fe pairs at 4.97 Å, all at 5.61 Å and half at 6.06 Å", "energy_meV_per_magnetic_atom": -4.8}, {"order": "parallel spins", "energy_meV_per_magnetic_atom": 0}]}, "ground_state": {"method": "r²SCAN+U+rVV10", "program": "dft", "energy_above_hull_meV_per_atom": 35}, "notes_on_the_results": {"notes": ["By their coarse meshes of k-points, the list's energies can be several meV off.", "Spins are opposed in all of the Fe–Fe pairs at 4.97 Å and in none at 5.61 Å. The spins form (1 1 −1) layers 2.0 to 3.4 Å apart, two up and two down.", "This is the lowest state found from 18 collinear starts. The list's distances and energies, per Fe, are from rougher runs with fewer k-points, on the structure relaxed from parallel spins. With the full k-points, and relaxed only where that promised a gain, this state lies 6.4 meV per Fe below parallel spins. Relaxing this order promised next to no gain, so its structure is the one to which the parallel start relaxed. The list leaves out further states, from −3.1 up."]}}